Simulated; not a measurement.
{"series": "CH2CNCH2* → CH2NCCH* + H*, on the clean faces of conductors", "what_changes": "the face", "about": "These values are gathered from the members' own records, and the series may have further members that aren't given here. A pair of members is compared in the methods that have both. The methods disagree on it if two put it in opposite orders, each by more than any stated margin, and it's otherwise too close to tell if one is within that margin. Signs are counted likewise. A percentage is null where the mean size is within the margin. Agreement between methods doesn't show that they're right.", "quantities": [{"quantity": "the reaction's energy, in eV", "methods_and_checks": ["Plane-wave PAW DFT. rev-vdW-DF2 made the structures and vibrations, from starts that learned potentials proposed, and r²SCAN+rVV10, optB88-vdW and RPBE are single points on those structures. optB88-vdW is close kin to rev-vdW-DF2, so their agreement shows little, and RPBE has no dispersion, so it binds large fragments too weakly. A star marks what is adsorbed. Each fragment is alone in its cell on a clean face, where a film that grows is crowded and rough. Energies are electronic, with no zero-point energy unless they say so. Against 9 binding energies of H, O and small molecules on Ru, Rh and Ir, derived from measurements, the mean absolute error was 0.33 eV (29% of the mean size) in rev-vdW-DF2, 0.49 (43%) in r²SCAN+rVV10, 0.33 (29%) in optB88-vdW and 0.29 (25%) in RPBE. In rev-vdW-DF2, all of them were too strong. RPBE's error is mostly that of NH₃ and two alkanes, which it binds too weakly or not at all. In rev-vdW-DF2, 7 differences between them of over 0.2 eV (0.61 on average) were 25% off, and 100% had the right sign. So rev-vdW-DF2 missed our pass mark (0.2 eV and 25%, with differences under 50% off and 85% right in sign). Trends between faces are barely tested. No measured case had a halogen, a precursor or a large ligand, or was on Mo or a compound."], "members": [{"member": "NiSi(111)", "note": "CH2CNCH2* moves an atom of the slab by 0.87 Å, so it doesn't simply lie on the face as that was cut.", "rev-vdW-DF2": -0.1, "r²SCAN+rVV10": -0.13, "optB88-vdW": -0.09, "RPBE": -0.05}, {"member": "η₂-CuAl(001)", "rev-vdW-DF2": 0.44, "r²SCAN+rVV10": 0.53, "optB88-vdW": 0.31, "RPBE": 0.34}], "agreement": {"margin": 0.05, "all methods but RPBE": {"on_each_member's_sign": {"agree": 2, "disagree": 0}, "on_each_pair's_order": {"agree": 1, "disagree": 0}}, "all methods": {"on_each_member's_sign": {"agree": 1, "disagree": 0, "too_close_to_tell": 1}, "on_each_pair's_order": {"agree": 1, "disagree": 0}}, "r²SCAN+rVV10 against rev-vdW-DF2": {"on_each_member's_sign": {"agree": 2, "disagree": 0}, "on_each_pair's_order": {"agree": 1, "disagree": 0}, "mean_difference": 0.03, "mean_absolute_difference_as_percent_of_the_mean_size": 22.2, "mean_absolute_difference_in_changes_between_members_as_percent_of_their_mean_size": 22.2}, "optB88-vdW against rev-vdW-DF2": {"on_each_member's_sign": {"agree": 2, "disagree": 0}, "on_each_pair's_order": {"agree": 1, "disagree": 0}, "mean_difference": -0.06, "mean_absolute_difference_as_percent_of_the_mean_size": 25.9, "mean_absolute_difference_in_changes_between_members_as_percent_of_their_mean_size": 25.9}, "RPBE against rev-vdW-DF2": {"on_each_member's_sign": {"agree": 1, "disagree": 0, "too_close_to_tell": 1}, "on_each_pair's_order": {"agree": 1, "disagree": 0}, "mean_difference": -0.025, "mean_absolute_difference_as_percent_of_the_mean_size": 27.8, "mean_absolute_difference_in_changes_between_members_as_percent_of_their_mean_size": 27.8}}}, {"quantity": "the barrier, as the rise from the reactants to the highest of them, the top and the products, in eV", "methods_and_checks": ["Plane-wave PAW DFT. rev-vdW-DF2 made the structures and vibrations, from starts that learned potentials proposed, and r²SCAN+rVV10, optB88-vdW and RPBE are single points on those structures. optB88-vdW is close kin to rev-vdW-DF2, so their agreement shows little, and RPBE has no dispersion, so it binds large fragments too weakly. A star marks what is adsorbed. Each fragment is alone in its cell on a clean face, where a film that grows is crowded and rough. Energies are electronic, with no zero-point energy unless they say so. Against 15 barriers of small molecules on Ru, Rh, Ir and NiAl, derived from measurements (three are those of functionals that match molecular beams, one of them RPBE), the mean absolute error was 0.41 eV (46% of the mean size) in rev-vdW-DF2, 0.50 (55%) in r²SCAN+rVV10, 0.35 (39%) in optB88-vdW and 0.16 (18%) in RPBE. On average rev-vdW-DF2 put the 7 from the gas 0.56 eV (77%) too low, the 5 splittings on the surface 0.29 eV (31%) too low and the 3 recombinations 0.28 eV (22%) too high. In rev-vdW-DF2, 29 differences between them of over 0.2 eV (0.87 on average) were 58% off, and 86% had the right sign. So rev-vdW-DF2 missed our pass mark (0.2 eV and 25%, with differences under 50% off and 85% right in sign). RPBE met it. Trends between faces are barely tested. No measured case had a halogen, a precursor or a large ligand, or was on Mo or a silicide."], "members": [{"member": "NiSi(111)", "note": "CH2CNCH2* moves an atom of the slab by 0.87 Å, so it doesn't simply lie on the face as that was cut.", "rev-vdW-DF2": 0.96, "r²SCAN+rVV10": 0.96, "optB88-vdW": 1.06, "RPBE": 1.05}, {"member": "η₂-CuAl(001)", "rev-vdW-DF2": 1.74, "r²SCAN+rVV10": 1.83, "optB88-vdW": 1.73, "RPBE": 1.71}], "agreement": {"margin": 0.05, "all methods but RPBE": {"on_each_member's_sign": {"agree": 2, "disagree": 0}, "on_each_pair's_order": {"agree": 1, "disagree": 0}}, "all methods": {"on_each_member's_sign": {"agree": 2, "disagree": 0}, "on_each_pair's_order": {"agree": 1, "disagree": 0}}, "r²SCAN+rVV10 against rev-vdW-DF2": {"on_each_member's_sign": {"agree": 2, "disagree": 0}, "on_each_pair's_order": {"agree": 1, "disagree": 0}, "mean_difference": 0.045, "mean_absolute_difference_as_percent_of_the_mean_size": 3.3, "mean_absolute_difference_in_changes_between_members_as_percent_of_their_mean_size": 11.5}, "optB88-vdW against rev-vdW-DF2": {"on_each_member's_sign": {"agree": 2, "disagree": 0}, "on_each_pair's_order": {"agree": 1, "disagree": 0}, "mean_difference": 0.045, "mean_absolute_difference_as_percent_of_the_mean_size": 4.1, "mean_absolute_difference_in_changes_between_members_as_percent_of_their_mean_size": 14.1}, "RPBE against rev-vdW-DF2": {"on_each_member's_sign": {"agree": 2, "disagree": 0}, "on_each_pair's_order": {"agree": 1, "disagree": 0}, "mean_difference": 0.03, "mean_absolute_difference_as_percent_of_the_mean_size": 4.4, "mean_absolute_difference_in_changes_between_members_as_percent_of_their_mean_size": 15.4}}}]}